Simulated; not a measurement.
{"series": "GaN with 8 B on cation sites, in a cell of 48 formula units, as a film", "what_changes": "the strain", "about": "These values are gathered from the members' own records, and the series may have further members that aren't given here. A pair of members is compared in the methods that have both. The methods disagree on it if two put it in opposite orders, each by more than any stated margin, and it's otherwise too close to tell if one is within that margin. Signs are counted likewise. A percentage is null where the mean size is within the margin. Agreement between methods doesn't show that they're right.", "quantities": [{"quantity": "the wurtzite phase's gap, in eV", "methods_and_checks": ["DFT, from structures that the learned potential PET-MAD proposed. Each semilocal functional has its own relaxations, and any other method is a single point on those of r²SCAN+rVV10. A film is a bulk cell, strained from its own composition's stress-free wurtzite phase. The gap counts a defect's level. The nearest checks against measurements follow. The HSE06 gap, against AlScN, AlBN, AlYN and ZnMgO films: 12% off on 13 values (mark 10%); the changes are 39% off; 7 of 8 go the right way. This missed our marks."], "members": [{"member": "-3%", "r²SCAN+rVV10": 2.84, "r²SCAN": 2.84, "PBEsol": 2.35, "LDA": 2.58, "HSE06": 3.78}, {"member": "-2%", "r²SCAN+rVV10": 2.84, "r²SCAN": 2.79, "PBEsol": 2.36, "LDA": 2.59, "HSE06": 3.74}, {"member": "-1%", "r²SCAN+rVV10": 2.77, "r²SCAN": 2.71, "PBEsol": 2.35, "LDA": 2.59, "HSE06": 3.66}, {"member": "0%", "r²SCAN+rVV10": 2.68, "r²SCAN": 2.61, "PBEsol": 2.29, "LDA": 2.58, "HSE06": 3.56}, {"member": "1%", "r²SCAN+rVV10": 2.76, "r²SCAN": 2.53, "PBEsol": 2.29, "LDA": 2.53, "HSE06": 3.66}, {"member": "2%", "r²SCAN+rVV10": 2.18, "r²SCAN": 2.14, "PBEsol": 1.75, "LDA": 2.02, "HSE06": 3.07}, {"member": "3%", "r²SCAN+rVV10": 2.06, "r²SCAN": 2.03, "PBEsol": 1.62, "LDA": 1.87, "HSE06": 2.95}], "agreement": {"margin": 0.03, "all methods": {"on_each_member's_sign": {"agree": 7, "disagree": 0}, "on_each_pair's_order": {"agree": 13, "disagree": 1, "too_close_to_tell": 7}}, "r²SCAN against r²SCAN+rVV10": {"on_each_member's_sign": {"agree": 7, "disagree": 0}, "on_each_pair's_order": {"agree": 18, "disagree": 1, "too_close_to_tell": 2}, "mean_difference": -0.0686, "mean_absolute_difference_as_percent_of_the_mean_size": 2.6, "mean_absolute_difference_in_changes_between_members_as_percent_of_their_mean_size": 21.1}, "PBEsol against r²SCAN+rVV10": {"on_each_member's_sign": {"agree": 7, "disagree": 0}, "on_each_pair's_order": {"agree": 16, "disagree": 0, "too_close_to_tell": 5}, "mean_difference": -0.446, "mean_absolute_difference_as_percent_of_the_mean_size": 17.2, "mean_absolute_difference_in_changes_between_members_as_percent_of_their_mean_size": 12.3}, "LDA against r²SCAN+rVV10": {"on_each_member's_sign": {"agree": 7, "disagree": 0}, "on_each_pair's_order": {"agree": 13, "disagree": 1, "too_close_to_tell": 7}, "mean_difference": -0.196, "mean_absolute_difference_as_percent_of_the_mean_size": 7.6, "mean_absolute_difference_in_changes_between_members_as_percent_of_their_mean_size": 18.9}, "HSE06 against r²SCAN+rVV10": {"on_each_member's_sign": {"agree": 7, "disagree": 0}, "on_each_pair's_order": {"agree": 19, "disagree": 0, "too_close_to_tell": 2}, "mean_difference": 0.899, "mean_absolute_difference_as_percent_of_the_mean_size": 34.7, "mean_absolute_difference_in_changes_between_members_as_percent_of_their_mean_size": 5.6}}}, {"quantity": "the barrier to uniform reversal by the layered hexagonal structure, in meV per formula unit", "methods_and_checks": ["DFT, from structures that the learned potential PET-MAD proposed. Each semilocal functional has its own relaxations, and any other method is a single point on those of r²SCAN+rVV10. A film is a bulk cell, strained from its own composition's stress-free wurtzite phase. A barrier is its top over the starting state, so it leaves out the larger climb from any lower structure on the way. Barriers have no measured values. The nearest checks against measurements follow, for r²SCAN+rVV10. The steepest slope of a uniform reversal's energy against its polarisation, in stress-free cells, against alloy films' coercive fields: 4.0 times as large on 9 values (mark 50%). This missed our marks. In clamped AlScN it's 6 times. Films switch by nuclei and moving walls. That slope's relative changes, against those of coercive fields: the changes are 39% off; 12 of 14 go the right way. This met our marks."], "members": [{"member": "-3%", "r²SCAN+rVV10": 465.2, "r²SCAN": 429.6, "PBEsol": 452.5, "LDA": 491.8, "HSE06": 431.1}, {"member": "-2%", "r²SCAN+rVV10": 458.0, "r²SCAN": 426.4, "PBEsol": 448.2, "LDA": 483.4, "HSE06": 429.4}, {"member": "-1%", "r²SCAN+rVV10": 439.2, "r²SCAN": 414.4, "PBEsol": 431.9, "LDA": 462.3, "HSE06": 419.8}, {"member": "0%", "r²SCAN+rVV10": 416.0, "r²SCAN": 397.0, "PBEsol": 410.0, "LDA": 437.0, "HSE06": 402.0}, {"member": "1%", "r²SCAN+rVV10": 394.3, "r²SCAN": 379.7, "PBEsol": 389.4, "LDA": 413.9, "HSE06": 383.7}, {"member": "2%", "r²SCAN+rVV10": 382.1, "r²SCAN": 371.2, "PBEsol": 377.9, "LDA": 393.3, "HSE06": 376.4}, {"member": "3%", "r²SCAN+rVV10": 364.8, "r²SCAN": 357.0, "PBEsol": 360.6, "LDA": 380.0, "HSE06": 362.0}], "agreement": {"margin": 2.0, "all methods": {"on_each_member's_sign": {"agree": 7, "disagree": 0}, "on_each_pair's_order": {"agree": 20, "disagree": 0, "too_close_to_tell": 1}}, "r²SCAN against r²SCAN+rVV10": {"on_each_member's_sign": {"agree": 7, "disagree": 0}, "on_each_pair's_order": {"agree": 21, "disagree": 0}, "mean_difference": -20.6, "mean_absolute_difference_as_percent_of_the_mean_size": 4.9, "mean_absolute_difference_in_changes_between_members_as_percent_of_their_mean_size": 27.1}, "PBEsol against r²SCAN+rVV10": {"on_each_member's_sign": {"agree": 7, "disagree": 0}, "on_each_pair's_order": {"agree": 21, "disagree": 0}, "mean_difference": -7.01, "mean_absolute_difference_as_percent_of_the_mean_size": 1.7, "mean_absolute_difference_in_changes_between_members_as_percent_of_their_mean_size": 7.9}, "LDA against r²SCAN+rVV10": {"on_each_member's_sign": {"agree": 7, "disagree": 0}, "on_each_pair's_order": {"agree": 21, "disagree": 0}, "mean_difference": 20.3, "mean_absolute_difference_as_percent_of_the_mean_size": 4.9, "mean_absolute_difference_in_changes_between_members_as_percent_of_their_mean_size": 14.1}, "HSE06 against r²SCAN+rVV10": {"on_each_member's_sign": {"agree": 7, "disagree": 0}, "on_each_pair's_order": {"agree": 20, "disagree": 0, "too_close_to_tell": 1}, "mean_difference": -16.5, "mean_absolute_difference_as_percent_of_the_mean_size": 3.9, "mean_absolute_difference_in_changes_between_members_as_percent_of_their_mean_size": 29.8}}}, {"quantity": "the barrier on the lowest free path found, in meV per formula unit", "methods_and_checks": ["DFT, from structures that the learned potential PET-MAD proposed. Each semilocal functional has its own relaxations, and any other method is a single point on those of r²SCAN+rVV10. A film is a bulk cell, strained from its own composition's stress-free wurtzite phase. A barrier is its top over the starting state, so it leaves out the larger climb from any lower structure on the way. On a free path the rows of atoms needn't reverse in step, so its barrier depends on the cell's size. The main method is r²SCAN+rVV10. The other methods have only the saddle that is highest in the main one. Barriers have no measured values. The nearest checks against measurements follow, for r²SCAN+rVV10. The steepest slope of a uniform reversal's energy against its polarisation, in stress-free cells, against alloy films' coercive fields: 4.0 times as large on 9 values (mark 50%). This missed our marks. In clamped AlScN it's 6 times. Films switch by nuclei and moving walls. That slope's relative changes, against those of coercive fields: the changes are 39% off; 12 of 14 go the right way. This met our marks."], "members": [{"member": "-3%", "r²SCAN+rVV10": 118.8, "r²SCAN": 110.3, "PBEsol": 115.0, "LDA": 124.9, "HSE06": 107.7}, {"member": "-2%", "r²SCAN+rVV10": 117.6, "r²SCAN": 109.3, "PBEsol": 114.1, "LDA": 123.7, "HSE06": 106.9}, {"member": "-1%", "r²SCAN+rVV10": 114.7, "r²SCAN": 106.9, "PBEsol": 111.3, "LDA": 120.5, "HSE06": 104.6}, {"member": "0%", "r²SCAN+rVV10": 111.6, "r²SCAN": 104.2, "PBEsol": 108.3, "LDA": 117.2, "HSE06": 102.0}, {"member": "1%", "r²SCAN+rVV10": 103.1, "r²SCAN": 98.3, "PBEsol": 96.7, "LDA": 103.9, "HSE06": 94.3}, {"member": "2%", "r²SCAN+rVV10": 104.2, "r²SCAN": 100.9, "PBEsol": 95.2, "LDA": 100.7, "HSE06": 97.0}, {"member": "3%", "r²SCAN+rVV10": 98.5, "r²SCAN": 91.9, "PBEsol": 97.5, "LDA": 105.2, "HSE06": 90.5}], "agreement": {"margin": 2.0, "all methods": {"on_each_member's_sign": {"agree": 7, "disagree": 0}, "on_each_pair's_order": {"agree": 17, "disagree": 2, "too_close_to_tell": 2}}, "r²SCAN against r²SCAN+rVV10": {"on_each_member's_sign": {"agree": 7, "disagree": 0}, "on_each_pair's_order": {"agree": 19, "disagree": 0, "too_close_to_tell": 2}, "mean_difference": -6.67, "mean_absolute_difference_as_percent_of_the_mean_size": 6.1, "mean_absolute_difference_in_changes_between_members_as_percent_of_their_mean_size": 23.7}, "PBEsol against r²SCAN+rVV10": {"on_each_member's_sign": {"agree": 7, "disagree": 0}, "on_each_pair's_order": {"agree": 17, "disagree": 1, "too_close_to_tell": 3}, "mean_difference": -4.34, "mean_absolute_difference_as_percent_of_the_mean_size": 4.0, "mean_absolute_difference_in_changes_between_members_as_percent_of_their_mean_size": 30.5}, "LDA against r²SCAN+rVV10": {"on_each_member's_sign": {"agree": 7, "disagree": 0}, "on_each_pair's_order": {"agree": 17, "disagree": 1, "too_close_to_tell": 3}, "mean_difference": 3.94, "mean_absolute_difference_as_percent_of_the_mean_size": 4.5, "mean_absolute_difference_in_changes_between_members_as_percent_of_their_mean_size": 41.5}, "HSE06 against r²SCAN+rVV10": {"on_each_member's_sign": {"agree": 7, "disagree": 0}, "on_each_pair's_order": {"agree": 19, "disagree": 0, "too_close_to_tell": 2}, "mean_difference": -9.36, "mean_absolute_difference_as_percent_of_the_mean_size": 8.5, "mean_absolute_difference_in_changes_between_members_as_percent_of_their_mean_size": 18.3}}}, {"quantity": "the polarisation that reverses by the layered hexagonal structure, in μC/cm²", "methods_and_checks": ["DFT, from structures that the learned potential PET-MAD proposed. Each semilocal functional has its own relaxations, and any other method is a single point on those of r²SCAN+rVV10. A film is a bulk cell, strained from its own composition's stress-free wurtzite phase. The nearest checks against measurements follow, for r²SCAN+rVV10. The polarisation, against the remanent one of AlScN, AlBN, AlYN, AlGdN, GaScN and ZnMgO films: 7% off on 15 values (mark 10%); the changes are 37% off; 6 of 6 go the right way. This met our marks."], "members": [{"member": "-3%", "r²SCAN+rVV10": 153.7, "r²SCAN": 152.5, "PBEsol": 153.9, "LDA": 157.4}, {"member": "-2%", "r²SCAN+rVV10": 149.4, "r²SCAN": 148.3, "PBEsol": 149.9, "LDA": 153.1}, {"member": "-1%", "r²SCAN+rVV10": 145.7, "r²SCAN": 144.4, "PBEsol": 145.9, "LDA": 148.9}, {"member": "0%", "r²SCAN+rVV10": 142.1, "r²SCAN": 141.3, "PBEsol": 142.2, "LDA": 145.6}, {"member": "1%", "r²SCAN+rVV10": 139.9, "r²SCAN": 138.3, "PBEsol": 139.6, "LDA": 141.9}, {"member": "2%", "r²SCAN+rVV10": 137.9, "r²SCAN": 137.5, "PBEsol": 137.5, "LDA": 139.7}, {"member": "3%", "r²SCAN+rVV10": 134.6, "r²SCAN": 134.3, "PBEsol": 134.2, "LDA": 136.4}], "agreement": {"margin": 0.3, "all methods": {"on_each_member's_sign": {"agree": 7, "disagree": 0}, "on_each_pair's_order": {"agree": 21, "disagree": 0}}, "r²SCAN against r²SCAN+rVV10": {"on_each_member's_sign": {"agree": 7, "disagree": 0}, "on_each_pair's_order": {"agree": 21, "disagree": 0}, "mean_difference": -0.957, "mean_absolute_difference_as_percent_of_the_mean_size": 0.7, "mean_absolute_difference_in_changes_between_members_as_percent_of_their_mean_size": 7.1}, "PBEsol against r²SCAN+rVV10": {"on_each_member's_sign": {"agree": 7, "disagree": 0}, "on_each_pair's_order": {"agree": 21, "disagree": 0}, "mean_difference": -0.0143, "mean_absolute_difference_as_percent_of_the_mean_size": 0.2, "mean_absolute_difference_in_changes_between_members_as_percent_of_their_mean_size": 5.1}, "LDA against r²SCAN+rVV10": {"on_each_member's_sign": {"agree": 7, "disagree": 0}, "on_each_pair's_order": {"agree": 21, "disagree": 0}, "mean_difference": 2.81, "mean_absolute_difference_as_percent_of_the_mean_size": 2.0, "mean_absolute_difference_in_changes_between_members_as_percent_of_their_mean_size": 12.8}}}]}